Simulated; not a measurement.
{"material": "amorphous HfO₂", "defect": "Se in place of O", "method": "These results are calculated by density functional theory, in the hybrid HSE06 unless a key names another functional. The film is modelled by 6 periodic cells, with no surface, which were chosen from 12 for a low energy and a wide gap. First the learned potential PET-MAD-S 1.6 quenched them from the melt at about 70 K/ps, with springs to keep hot anions from pairing. r²SCAN then aged each by keeping whichever of over 100 local disturbances lowered it, and r²SCAN+rVV10 relaxed it to zero stress. Plain r²SCAN then relaxed its atoms once more. Each site is a random O atom of a cell. The film only relaxes about the defect, and isn't melted or annealed with it, so an impurity that was there during growth may be bonded otherwise. Our plane-wave PAW DFT code relaxed each charge at fixed volume and spin, first in r²SCAN (500 eV) from distorted starts and from the neighbouring charges' structures, and then in HSE06 (450 eV) from the best of those, at Γ. Spin–orbit coupling and zero-point motion are left out. Charged cells have Kumagai and Oba's correction, and vertical levels that of Gake et al., both in our own code, with the film's dielectric constants from perturbation theory in r²SCAN, at Γ in one to three of its cells.", "known_error": "In our tests, mostly on vacancies, H and main-group guests in oxides and nitrides, a site's thermodynamic level in HSE06 moved by 0.05 eV in VASP at the same structures (root mean square), by 0.2 in a cell four times as large, and by 0.2 with 60% more starts, which moved a mean of six sites by 0.1. Most hardly moved, and a few by 1 eV or more. Those starts moved HSE06's vertical levels by 0.4 eV, and formation energies in both HSE06 and r²SCAN by 0.2, apart from two sites in Si₃N₄. Where we compared them, HSE06's gaps of such cells lay from about 1.5 eV under measured ones (SiO₂ and AlN) to about 1 over (Nb₂O₅), so whether a level near an edge is in a real film's gap isn't settled.", "check_against_measurements": "In HSE06, eleven vertical levels in amorphous oxides were 0.9 eV from measured absorption, photoemission and detrapping energies (root mean square), which misses our bar of 0.6, though an absorption also has the attraction that these leave out. The error in a change was 1.2 eV, against 2.1 for predicting none. HSE06's thermodynamic levels in two silicate glasses failed against redox potentials in melts: under 80% of pairs were in order, and changes were worse than predicting none. A melt compensates each charge and these cells don't, and the errors follow the defect's charge, by about 1 eV for each unit.", "definitions": "A level is the Fermi level at which two relaxed charges are equal in energy, whatever barrier lies between them. A vertical level keeps the atoms of its first charge, and has no attraction between electron and hole. Each method's edges are its own highest filled and lowest empty levels of the same cell with nothing added. They can be tail states, and they and the film's own traps can lie on the miscoordinated atoms that a fast quench leaves. U is the level at which a charge gains an electron less that at which it loses one. It is given only at sites where every carrier is on or beside the defect, so its mean needn't be the difference of the mean levels. A carrier counts as spread if under about half of it lies in a sphere of 15 atoms' volume. So small a cell can't hold a shallow, hydrogen-like state. A state with no unpaired electron is spin-restricted. Each method has its own state of each charge, which is the lowest that it found, except that one with a spread carrier has to be 0.7 eV lower to count, and one with a carrier trapped elsewhere 0.5 eV. Charges that weren't tried can be lower, as the film itself can trap further carriers. A bond is any contact within 0.45 Å of the covalent radii's sum that no third atom bridges at over 80°. Formation energies have the Fermi level at the method's own valence edge, and exchange atoms with trigonal Se and O₂ molecules. They leave out what the glass itself gained, where undoing the defect shows a gain. An atom's spin or share is that in its Voronoi cell.", "charges_tried": ["+2", "+1", "0", "−1"], "site": "3 of 6", "place_angstrom": [8.11, 5.24, 2.87], "bonds_of_the_O_that_was_there_in_r2scan": "Hf at 2.05, Hf at 2.12, Hf at 2.27, Hf at 2.39 Å", "the_host_cells_atoms_by_number_of_bonds_in_r2scan": {"Hf": {"5": 1, "6": 13, "7": 21, "8": 1}, "O": {"2": 1, "3": 49, "4": 21, "5": 1}}, "structure_before_relaxing_made_from_the_r2scan_host": {"lattice_angstrom": [[10.938, -0.028, -0.03], [-0.025, 11.198, -0.152], [-0.032, -0.155, 10.97]], "positions_angstrom": {"Hf1": [6.68, 6.66, 3.52], "Hf2": [5.98, 1.16, 1.39], "Hf3": [10.53, 9.28, 6.73], "Hf4": [8.79, 0.35, 9.76], "Hf5": [5.12, 8.15, 1.07], "Hf6": [5.06, 5.29, 9.14], "Hf7": [2.03, 9.23, 1.51], "Hf8": [10.78, 1.2, 7.3], "Hf9": [0.88, 11.02, 4.26], "Hf10": [2.1, 4.07, 8.31], "Hf11": [7.64, 8.37, 9.2], "Hf12": [6.44, 10.15, 6.79], "Hf13": [2.28, 2.23, 1.56], "Hf14": [10.41, 8.07, 0.11], "Hf15": [1.04, 5.84, 5.53], "Hf16": [5.57, 2.1, 8.78], "Hf17": [10.15, 6.3, 8.27], "Hf18": [4.31, 5.18, 5.21], "Hf19": [4.87, 4.41, 1.29], "Hf20": [6.79, 6.37, 6.71], "Hf21": [10.22, 4.42, 2.96], "Hf22": [9.7, 7.99, 3.35], "Hf23": [2.2, 5.89, 10.92], "Hf24": [1.15, -0.02, 10.28], "Hf25": [4.48, 10.11, 9.85], "Hf26": [7.17, 3.62, 3.73], "Hf27": [3.73, 8.35, 4.34], "Hf28": [1.99, 2.65, 5.27], "Hf29": [8.8, 1.16, 4.87], "Hf30": [8.14, 5.59, 0.51], "Hf31": [3.17, 10.43, 6.83], "Hf32": [6.45, 10.24, 3.34], "Hf33": [9.12, 10.87, 1.59], "Hf34": [5.0, 1.33, 5.14], "Hf35": [8.44, 3.49, 8.12], "Hf36": [10.64, 3.07, 10.77], "O37": [4.13, 3.11, 4.81], "O38": [10.12, 0.3, 3.44], "O39": [2.72, 10.81, 8.86], "O40": [5.93, 8.7, 10.24], "O41": [3.45, 8.84, 10.97], "O42": [2.77, 8.72, 6.07], "O43": [6.44, 3.84, 8.11], "O44": [6.55, 6.6, 8.76], "O45": [6.88, 2.2, 5.1], "O46": [9.47, 10.98, 6.2], "O47": [2.85, 4.48, 1.15], "O48": [9.28, 4.02, 1.08], "O49": [10.67, 6.25, 3.95], "O50": [9.57, 6.83, 1.56], "O51": [7.49, 10.39, 8.51], "O52": [5.23, 0.78, 10.31], "O53": [7.72, 0.53, 11.42], "O54": [2.3, 9.81, 3.5], "O55": [0.19, 7.32, 6.65], "O56": [2.79, 6.46, 4.64], "O57": [10.61, 10.83, 8.56], "O58": [3.47, 7.97, 2.3], "O59": [5.57, 10.28, 1.34], "O60": [8.95, 9.64, -0.3], "O61": [5.37, 0.91, 7.2], "O62": [8.14, 7.46, 4.57], "O63": [7.1, 8.33, 7.02], "O64": [10.7, 9.17, 4.68], "O65": [1.09, 4.36, 10.06], "O66": [9.1, 3.02, 3.86], "O67": [0.47, 6.8, 9.77], "O68": [8.19, 9.33, 2.62], "O69": [4.89, 10.07, 5.2], "O70": [5.29, 7.09, 5.11], "O71": [1.27, 7.32, 1.15], "O72": [0.41, 4.92, 7.39], "O73": [1.51, 1.97, 10.61], "O74": [8.54, 5.43, 7.22], "O75": [4.37, 6.29, 0.14], "O76": [7.69, 0.67, 2.88], "O77": [10.01, 2.09, 9.04], "O78": [4.01, 3.38, 8.98], "O79": [9.32, 4.5, 9.63], "O80": [0.77, 4.07, 4.46], "O81": [5.13, 5.16, 3.13], "O82": [9.46, 8.28, 8.15], "O83": [4.26, 2.41, 1.27], "O84": [7.54, 1.86, 9.11], "O85": [6.68, 6.8, 1.4], "O86": [0.9, 9.48, -0.3], "O87": [7.26, 10.9, 5.1], "O88": [6.61, 5.03, 5.09], "O89": [9.15, 2.34, 6.62], "O90": [2.61, 4.49, 6.27], "O91": [5.66, 8.41, 3.12], "O92": [1.95, 1.58, 3.46], "O93": [3.05, 0.81, 5.67], "O94": [2.23, 11.33, 0.97], "O95": [5.2, 0.71, 3.31], "O96": [0.23, 1.56, 5.35], "O97": [3.02, 5.78, 8.99], "O98": [1.09, 10.68, 6.47], "O99": [4.92, 5.58, 7.08], "O100": [10.31, 0.84, 0.31], "O101": [0.56, 3.38, 1.78], "O102": [10.72, 9.29, 1.93], "O103": [6.3, 4.62, -0.23], "O104": [4.79, 9.66, 7.92], "O105": [6.48, 3.09, 1.97], "O106": [8.74, 6.89, 10.13], "O107": [1.59, 2.31, 7.4], "Se108": [8.11, 5.24, 2.87]}}, "gap_in_hse06_ev": 5.76, "gap_in_r2scan_ev": 4.62, "levels": [{"charges": "+2/+1", "above_valence_edge_in_hse06_ev": 3.24, "below_conduction_edge_in_hse06_ev": 2.52, "above_valence_edge_in_r2scan_ev": 2.33}, {"charges": "+1/0", "above_valence_edge_in_hse06_ev": 1.82, "below_conduction_edge_in_hse06_ev": 3.94, "above_valence_edge_in_r2scan_ev": 1.17}, {"charges": "0/−1", "above_valence_edge_in_hse06_ev": 4.7, "below_conduction_edge_in_hse06_ev": 1.05, "above_valence_edge_in_r2scan_ev": 3.88, "notes_on_hse06": ["Here the spin changes on the atoms beside the Se, and hardly on the Se itself."]}, {"charges": "+2/0", "above_valence_edge_in_hse06_ev": 2.53, "below_conduction_edge_in_hse06_ev": 3.23, "above_valence_edge_in_r2scan_ev": 1.75}], "vertical_levels": [{"from_charge": "+2", "to_charge": "+1", "above_valence_edge_in_hse06_ev": 5.03, "below_conduction_edge_in_hse06_ev": 0.73}, {"from_charge": "+1", "to_charge": "+2", "above_valence_edge_in_hse06_ev": 1.06, "below_conduction_edge_in_hse06_ev": 4.7}, {"from_charge": "+1", "to_charge": "0", "above_valence_edge_in_hse06_ev": 3.79, "below_conduction_edge_in_hse06_ev": 1.97}, {"from_charge": "0", "to_charge": "+1", "above_valence_edge_in_hse06_ev": 0.37, "below_conduction_edge_in_hse06_ev": 5.39}, {"from_charge": "0", "to_charge": "−1", "above_valence_edge_in_hse06_ev": 5.66, "below_conduction_edge_in_hse06_ev": 0.1}, {"from_charge": "−1", "to_charge": "0", "above_valence_edge_in_hse06_ev": 3.62, "below_conduction_edge_in_hse06_ev": 2.14}], "u_by_charge_in_hse06_ev": {"+1": -1.42, "0": 2.88}, "states_in_hse06": [{"charge": "+2", "unpaired_electrons": 0, "carriers": "on or beside the defect", "lowest_of_the_charges_tried_at_fermi_levels": "below 2.53 eV", "formation_energy_in_r2scan_ev": 1.92, "correction_included_in_hse06_ev": 0.64, "bonds_of_the_added_Se": "O at 1.82, Hf at 2.67, Hf at 2.71, Hf at 3.06, Hf at 3.17 Å", "new_bonds_between_anions": ["O62–Se108 at 1.82 Å"], "unpaired_electrons_tried_in_either_method": [0, 2], "starts": {"HSE06": 1, "r²SCAN": 24}, "largest_force_ev_per_angstrom": 0.024, "relaxed_positions_of_atoms_that_moved_over_0.15_angstrom": {"Hf2": [5.59, 0.93, 1.37], "Hf3": [10.77, 9.32, 6.52], "Hf4": [8.38, 0.11, 9.89], "Hf5": [5.03, 7.9, 0.89], "Hf6": [4.82, 5.11, 9.15], "Hf7": [2.33, 9.45, 1.23], "Hf9": [1.05, 11.29, 3.79], "Hf10": [1.77, 3.83, 8.67], "Hf11": [7.66, 8.19, 9.22], "Hf12": [6.31, 9.65, 6.71], "Hf13": [2.08, 2.41, 1.48], "Hf14": [10.56, 8.27, -0.02], "Hf15": [1.14, 5.77, 5.61], "Hf17": [10.4, 6.52, 8.22], "Hf19": [4.77, 4.19, 1.26], "Hf20": [6.9, 5.84, 7.06], "Hf21": [10.24, 4.38, 3.28], "Hf22": [10.23, 8.17, 3.1], "Hf23": [2.13, 6.02, 11.0], "Hf24": [1.16, 0.11, 10.01], "Hf25": [4.5, 9.94, 9.8], "Hf26": [7.04, 3.64, 3.66], "Hf27": [3.52, 8.45, 4.29], "Hf28": [2.15, 2.64, 5.39], "Hf30": [8.25, 5.84, 0.55], "Hf31": [3.1, 10.58, 6.92], "Hf32": [6.74, 10.07, 3.62], "Hf34": [5.1, 1.16, 5.17], "Hf35": [8.47, 3.38, 8.27], "Hf36": [10.41, 2.96, 10.81], "O38": [10.22, 0.63, 3.3], "O39": [2.92, 10.99, 9.02], "O40": [6.07, 8.69, 10.38], "O41": [3.38, 8.32, 10.6], "O42": [2.43, 9.05, 5.9], "O43": [6.49, 3.85, 7.92], "O44": [6.6, 6.23, 9.24], "O47": [2.73, 4.44, 1.28], "O48": [8.28, 5.06, 2.6], "O50": [9.6, 7.03, 1.46], "O51": [7.31, 10.15, 8.44], "O52": [5.28, 0.66, 10.2], "O53": [7.37, 0.09, 11.69], "O54": [2.44, 9.93, 3.21], "O55": [0.33, 7.34, 6.57], "O57": [10.21, 11.43, 8.89], "O59": [4.37, 10.35, 0.91], "O61": [5.05, 0.82, 7.23], "O62": [7.19, 8.52, 4.98], "O63": [6.93, 7.84, 7.35], "O64": [11.06, 9.41, 4.49], "O65": [0.77, 4.59, 10.38], "O66": [8.99, 3.05, 4.01], "O67": [0.7, 7.03, 9.7], "O68": [8.53, 9.28, 2.8], "O69": [4.89, 9.86, 5.13], "O70": [5.07, 7.1, 4.68], "O71": [1.21, 7.57, 1.22], "O72": [0.58, 5.02, 7.5], "O73": [1.4, 2.16, 10.41], "O74": [8.78, 5.3, 7.64], "O75": [4.35, 6.04, 0.17], "O76": [7.82, 0.5, 3.18], "O77": [10.41, 2.85, 8.75], "O78": [3.83, 3.26, 8.64], "O79": [8.73, 4.03, 10.48], "O80": [0.67, 3.98, 4.69], "O81": [5.34, 5.03, 3.1], "O82": [9.59, 8.43, 8.04], "O83": [4.03, 2.26, 1.23], "O85": [6.57, 6.52, 1.32], "O86": [1.03, 9.64, -0.51], "O87": [7.05, 11.09, 5.41], "O91": [5.95, 8.51, 2.63], "O92": [1.97, 1.9, 3.39], "O93": [3.0, 0.69, 5.49], "O94": [1.79, 11.57, 0.93], "O95": [5.31, 0.33, 3.31], "O96": [0.43, 1.34, 5.41], "O97": [2.84, 5.53, 9.14], "O98": [1.05, 10.71, 7.39], "O100": [9.81, 1.22, 0.39], "O101": [0.14, 3.51, 1.77], "O102": [10.84, 9.6, 1.75], "O103": [5.59, 3.82, -0.53], "O104": [4.62, 9.44, 7.8], "O105": [6.31, 2.83, 1.99], "O106": [9.04, 6.84, 9.99], "Se108": [8.64, 7.43, 5.11]}}, {"charge": "+1", "unpaired_electrons": 1, "carriers": "on or beside the defect", "formation_energy_in_r2scan_ev": 4.25, "correction_included_in_hse06_ev": 0.23, "bonds_of_the_added_Se": "Hf at 2.67, Hf at 2.71, Hf at 2.97, Hf at 3.29 Å", "atoms_with_most_spin": [{"atom": "Se108", "spin": 0.59}, {"atom": "O62", "spin": 0.19, "from_the_added_atom_angstrom": 2.3, "bonds": "Hf at 2.02, Hf at 2.10, Hf at 2.26 Å"}, {"atom": "O49", "spin": 0.11, "from_the_added_atom_angstrom": 2.7, "bonds": "Hf at 2.07, Hf at 2.12, Hf at 2.17 Å"}], "other_minima": [{"uncorrected_energy_over_this_in_hse06_ev": 0.16, "unpaired_electrons": 1}], "unpaired_electrons_tried_in_either_method": [1], "starts": {"HSE06": 2, "r²SCAN": 27}, "largest_force_ev_per_angstrom": 0.017, "relaxed_positions_of_atoms_that_moved_over_0.15_angstrom": {"Hf1": [6.61, 6.88, 3.59], "Hf2": [5.59, 0.9, 1.36], "Hf3": [10.74, 9.3, 6.49], "Hf4": [8.38, 0.08, 9.88], "Hf5": [5.03, 7.93, 0.93], "Hf6": [4.86, 5.1, 9.18], "Hf7": [2.3, 9.43, 1.2], "Hf9": [1.09, 11.27, 3.86], "Hf10": [1.78, 3.84, 8.65], "Hf11": [7.66, 8.17, 9.21], "Hf12": [6.35, 9.6, 6.64], "Hf13": [2.09, 2.36, 1.46], "Hf14": [10.55, 8.24, -0.06], "Hf15": [1.19, 5.78, 5.56], "Hf17": [10.42, 6.5, 8.17], "Hf19": [4.77, 4.18, 1.29], "Hf20": [6.93, 5.81, 7.04], "Hf21": [10.29, 4.38, 3.22], "Hf22": [10.23, 8.12, 3.06], "Hf23": [2.16, 6.01, 11.0], "Hf24": [1.19, 0.08, 9.95], "Hf25": [4.49, 9.9, 9.77], "Hf26": [7.08, 3.68, 3.61], "Hf27": [3.57, 8.45, 4.23], "Hf28": [2.15, 2.65, 5.38], "Hf30": [8.21, 5.86, 0.51], "Hf32": [6.79, 10.08, 3.63], "Hf34": [5.12, 1.16, 5.15], "Hf35": [8.46, 3.36, 8.31], "Hf36": [10.42, 2.95, 10.79], "O38": [10.29, 0.6, 3.26], "O39": [2.92, 10.93, 8.95], "O40": [6.07, 8.67, 10.36], "O41": [3.38, 8.29, 10.59], "O42": [2.43, 9.02, 5.81], "O43": [6.49, 3.83, 7.94], "O44": [6.64, 6.2, 9.33], "O45": [6.82, 2.26, 4.95], "O47": [2.74, 4.42, 1.27], "O48": [8.37, 4.93, 2.42], "O49": [10.99, 6.26, 3.75], "O50": [9.58, 7.01, 1.4], "O51": [7.34, 10.12, 8.4], "O52": [5.26, 0.62, 10.19], "O53": [7.37, 0.06, 11.69], "O54": [2.45, 9.94, 3.17], "O55": [0.43, 7.35, 6.58], "O57": [10.22, 11.4, 8.86], "O59": [4.4, 10.28, 0.9], "O61": [5.0, 0.89, 7.22], "O62": [7.12, 8.6, 4.96], "O63": [6.94, 7.79, 7.36], "O64": [11.03, 9.38, 4.45], "O65": [0.79, 4.57, 10.37], "O66": [9.03, 3.09, 4.04], "O67": [0.71, 7.0, 9.67], "O68": [8.49, 9.22, 2.74], "O70": [5.08, 7.12, 4.81], "O71": [1.19, 7.56, 1.18], "O72": [0.59, 5.01, 7.46], "O73": [1.4, 2.13, 10.39], "O74": [8.78, 5.27, 7.69], "O75": [4.39, 6.04, 0.21], "O76": [7.9, 0.5, 3.18], "O77": [10.42, 2.83, 8.74], "O78": [3.83, 3.26, 8.68], "O79": [8.75, 4.02, 10.45], "O80": [0.69, 3.99, 4.68], "O81": [5.38, 5.07, 3.08], "O82": [9.59, 8.41, 7.99], "O83": [4.03, 2.23, 1.23], "O86": [1.01, 9.62, -0.56], "O87": [7.03, 11.15, 5.41], "O89": [9.01, 2.26, 6.72], "O91": [5.74, 8.58, 2.77], "O92": [1.97, 1.86, 3.38], "O93": [2.95, 0.68, 5.46], "O94": [1.83, 11.54, 0.85], "O95": [5.34, 0.33, 3.29], "O96": [0.38, 1.39, 5.4], "O97": [2.87, 5.54, 9.15], "O98": [1.06, 10.69, 7.31], "O100": [9.8, 1.21, 0.37], "O101": [0.18, 3.45, 1.75], "O102": [10.83, 9.56, 1.71], "O103": [5.62, 3.83, -0.49], "O104": [4.67, 9.41, 7.79], "O105": [6.29, 2.81, 2.01], "O106": [9.06, 6.84, 9.95], "Se108": [8.81, 7.03, 5.09]}}, {"charge": "0", "unpaired_electrons": 0, "lowest_of_the_charges_tried_at_fermi_levels": "above 2.53 eV and below 4.70 eV", "formation_energy_in_r2scan_ev": 5.41, "bonds_of_the_added_Se": "Hf at 2.60, Hf at 2.79, Hf at 2.90, Hf at 2.92, Hf at 2.99 Å", "unpaired_electrons_tried_in_either_method": [0], "starts": {"HSE06": 2, "r²SCAN": 20}, "largest_force_ev_per_angstrom": 0.017, "relaxed_positions_of_atoms_that_moved_over_0.15_angstrom": {"Hf1": [6.62, 7.13, 3.65], "Hf4": [8.72, 0.14, 9.72], "Hf6": [4.94, 5.23, 9.4], "Hf11": [7.65, 8.2, 9.27], "Hf12": [6.48, 9.66, 6.64], "Hf15": [1.19, 5.9, 5.51], "Hf17": [10.34, 6.44, 8.19], "Hf18": [4.41, 5.2, 5.4], "Hf19": [4.85, 4.29, 1.55], "Hf20": [6.91, 5.83, 7.14], "Hf21": [10.3, 4.55, 3.11], "Hf22": [10.0, 8.02, 3.2], "Hf23": [2.13, 5.8, 11.04], "Hf26": [7.23, 3.89, 3.77], "Hf30": [7.96, 5.66, 0.42], "Hf32": [6.69, 10.22, 3.65], "Hf35": [8.47, 3.27, 8.37], "Hf36": [10.62, 2.86, 10.82], "O40": [5.91, 8.57, 10.16], "O44": [6.71, 6.23, 9.33], "O45": [6.91, 2.3, 4.89], "O47": [2.77, 4.36, 1.32], "O48": [8.42, 4.66, 2.11], "O49": [11.18, 6.4, 3.69], "O51": [7.55, 10.15, 8.38], "O55": [0.35, 7.4, 6.63], "O59": [5.31, 10.31, 0.99], "O61": [4.96, 1.08, 7.18], "O62": [7.22, 8.73, 4.94], "O63": [6.96, 7.82, 7.36], "O65": [0.93, 4.31, 10.09], "O66": [9.15, 3.13, 3.98], "O68": [8.3, 9.2, 2.67], "O74": [8.75, 5.2, 7.75], "O75": [4.28, 6.2, 0.32], "O76": [7.76, 0.55, 2.94], "O79": [8.95, 3.98, 10.33], "O81": [5.53, 5.27, 3.23], "O84": [7.47, 1.6, 9.0], "O85": [6.69, 6.93, 1.49], "O87": [7.06, 11.25, 5.39], "O88": [6.39, 4.69, 5.54], "O91": [5.52, 8.69, 3.01], "O93": [3.0, 0.79, 5.48], "O95": [5.26, 0.48, 3.34], "O97": [2.95, 5.72, 9.16], "O99": [4.88, 5.7, 7.35], "O101": [0.24, 3.44, 1.76], "O103": [6.11, 4.44, 0.01], "O105": [6.32, 2.96, 2.27], "O106": [8.97, 6.78, 10.04], "Se108": [8.7, 6.23, 4.9]}}, {"charge": "−1", "unpaired_electrons": 1, "carriers": "on or beside the defect", "lowest_of_the_charges_tried_at_fermi_levels": "above 4.70 eV", "formation_energy_in_r2scan_ev": 9.3, "correction_included_in_hse06_ev": -0.07, "bonds_of_the_added_Se": "Hf at 2.65, Hf at 2.77, Hf at 2.97, Hf at 3.00, Hf at 3.15 Å", "atoms_with_most_spin": [{"atom": "Hf1", "spin": 0.38, "from_the_added_atom_angstrom": 2.7, "bonds": "O at 2.00, O at 2.04, O at 2.20, O at 2.27, O at 2.35, O at 2.43, Se at 2.65 Å"}, {"atom": "Hf26", "spin": 0.29, "from_the_added_atom_angstrom": 3.2, "bonds": "O at 1.98, O at 2.03, O at 2.08, O at 2.15, O at 2.19, O at 2.49, Se at 3.15 Å"}], "unpaired_electrons_tried_in_either_method": [1], "starts": {"HSE06": 1, "r²SCAN": 16}, "largest_force_ev_per_angstrom": 0.015, "relaxed_positions_of_atoms_that_moved_over_0.15_angstrom": {"Hf1": [6.58, 6.86, 3.9], "Hf2": [5.98, 1.07, 1.52], "Hf4": [8.7, 0.15, 9.71], "Hf6": [4.88, 5.18, 9.34], "Hf11": [7.64, 8.21, 9.23], "Hf12": [6.48, 9.63, 6.56], "Hf14": [10.51, 8.11, -0.03], "Hf16": [5.45, 2.12, 8.92], "Hf17": [10.32, 6.46, 8.13], "Hf19": [4.76, 4.27, 1.46], "Hf20": [6.89, 5.8, 7.12], "Hf21": [10.37, 4.45, 3.12], "Hf22": [10.0, 8.04, 3.16], "Hf23": [2.1, 5.78, 11.0], "Hf25": [4.58, 10.06, 9.71], "Hf26": [7.28, 3.96, 3.64], "Hf30": [8.13, 5.79, 0.45], "Hf32": [6.57, 10.13, 3.51], "Hf34": [5.19, 1.35, 5.23], "Hf35": [8.43, 3.27, 8.36], "Hf36": [10.59, 2.85, 10.8], "O42": [2.69, 8.84, 5.97], "O44": [6.67, 6.18, 9.43], "O45": [6.89, 2.43, 4.92], "O46": [9.49, 10.98, 6.04], "O47": [2.71, 4.33, 1.26], "O48": [8.61, 4.67, 2.06], "O49": [11.2, 6.36, 3.53], "O50": [9.52, 6.97, 1.41], "O51": [7.49, 10.15, 8.37], "O55": [0.45, 7.45, 6.66], "O59": [5.78, 10.2, 1.43], "O61": [5.03, 1.0, 7.33], "O62": [7.22, 8.71, 4.92], "O63": [6.94, 7.78, 7.38], "O64": [10.82, 9.2, 4.58], "O65": [0.86, 4.33, 10.07], "O67": [0.59, 6.82, 9.67], "O68": [8.34, 9.24, 2.65], "O70": [5.09, 7.15, 5.2], "O74": [8.71, 5.2, 7.79], "O75": [4.28, 6.16, 0.28], "O78": [3.86, 3.36, 8.75], "O79": [8.92, 3.97, 10.33], "O82": [9.46, 8.33, 7.98], "O83": [4.19, 2.26, 1.49], "O84": [7.44, 1.62, 9.05], "O86": [0.99, 9.49, -0.44], "O87": [7.01, 11.25, 5.32], "O88": [6.43, 5.0, 5.31], "O95": [5.25, 0.6, 3.41], "O97": [2.9, 5.72, 9.14], "O99": [4.88, 5.64, 7.32], "O101": [0.27, 3.33, 1.74], "O102": [10.81, 9.36, 1.8], "O103": [5.64, 3.92, -0.34], "O104": [4.81, 9.54, 7.81], "O106": [9.01, 6.83, 9.95], "Se108": [8.92, 6.28, 5.0]}}]}